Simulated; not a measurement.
{"formula": "Ba2CuAsO", "space_group": "P2_1/m", "property": "band gap under pressure", "method": {"name": "r²SCAN+rVV10, from cells of slightly less and more volume with the shape and atoms relaxed, at 0 K", "program": "dft", "known_error": "In our tests of r²SCAN on nine mostly stiff crystals without moments, the gap's dE/d ln V was on average 1.0 eV from the measured one and its dE/dP 7 meV per GPa, though a soft crystal's error per GPa can be many times that."}, "notes": ["The remaining notes are on the crystal's structure and ground state.", "r²SCAN binds monovalent Cu in oxides too weakly against divalent Cu and the metal, by about 0.1 eV for each Cu atom in our test against measurement. So it makes Cu₂O unstable against CuO and Cu, though the real one is stable.", "r²SCAN+rVV10 puts Cu's and Ag's filled d levels too high, so such a compound's gap is typically 0.6 to 1.1 eV too narrow, and can close."], "caution": "Some of these results are doubtful; see the notes after them.", "structure": {"cell": {"a": 6.924, "b": 4.188, "c": 8.777, "beta": 108.09}, "sites": [["Ba", "2e", 0.2025, 0.25, 0.3844], ["Ba", "2e", 0.2222, 0.25, 0.9682], ["Cu", "2e", 0.5271, 0.25, 0.7507], ["As", "2e", 0.6591, 0.25, 0.2978], ["O", "2e", 0.8324, 0.25, 0.8355]], "relaxed_in": "r²SCAN+rVV10", "starting_structure": "a calculated one from the Alexandria database"}, "values": {"gap_slope_with_pressure_meV_per_GPa": -11.4, "gap_slope_with_log_volume_eV": 0.64, "least_direct_gap_slope_with_log_volume_eV": 0.64, "hydrostatic_bulk_modulus_GPa": 55.8}, "ground_state": {"method": "r²SCAN+rVV10", "program": "dft", "energy_above_hull_meV_per_atom": 62, "band_gap_eV": 0.67, "magnetic_order": "none"}, "notes_on_the_results": {"notes": ["With 2% less and more volume (steps of 0.02 in ln V), and the shape and atoms relaxed, the pressure changes by +1.17 and −1.06 GPa, which is a bulk modulus of 55.8 GPa. Each 1% of volume changes a by 0.41%, b by 0.23% and c by 0.39%, and the angles too.", "The r²SCAN+rVV10 gap changes by −13 meV when squeezed and by +13 meV when stretched, so dE/d ln V is 0.64 eV and dE/dP is −11.4 meV per GPa.", "The gap stays direct, so the least direct gap has nearly the same slope.", "A slope of under 1 eV in the volume is within the method's error, so even its sign is unsure."]}, "run_times": {"this_property": ["r²SCAN+rVV10 relaxation in a fixed cell, 9 runs (10 atoms, 144 k-points): from 8 s (1 step) to 25 s (4 steps) on 16 vCPUs (AMD EPYC), summing to 2.2 min.", "r²SCAN+rVV10 single point with band energies, 3 runs (10 atoms, 96 k-points, bands at 46 k-points): 7 to 9 s each on 16 vCPUs (AMD EPYC), summing to 23 s.", "Together these used 42 vCPU-minutes."]}}